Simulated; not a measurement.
{"formula": "NiV2O6", "space_group": "C2/c", "property": "surface energy and band edges", "of": {"face": "(1 0 0)", "termination": "2 O, with V at 0.57 Å and O at 2.25 Å beneath it as cut"}, "method": {"name": "r²SCAN+U (U = 2.4 eV on Ni and 1 eV on V) on a slab, with HSE06 for the band edges that are marked so", "program": "dft", "known_error": "Magnets with a gap are untested, and on ten faces of other crystals ionisation energies were on average 0.8 eV too low in r²SCAN and 0.4 eV off in HSE06, and up to 1.7 and 1.1 too low. No slab in those tests had a U."}, "notes": ["The slab was started in the crystal's magnetic order, and no other was tried at the face.", "The band edges are the crystal's own, and leave out the face's states in the gap.", "The moments are sizes, for each element's outermost atoms, however deep those lie. Each is within a sphere whose radius is about 0.4 of its atom's shortest bond, so a change in that bond at the face changes the value by that alone.", "The cut isn't flat, but goes round some atoms.", "The cut breaks 7.8 Ni–O (2.01 Å) bonds per nm², for the two new faces together.", "With a U, the d or f electrons at a face may have several states, and no other was sought.", "The slab is bare and stoichiometric. A learned potential (PET-OMat) chose its cut and starting positions, from which r²SCAN+U relaxed it, with its middle held. A reconstruction may have been missed.", "The remaining notes are on the crystal's structure and ground state.", "In our tests on oxides of divalent Mn or Ni, the gap in r²SCAN with a U was mostly too narrow, by up to 1.8 eV.", "r²SCAN+U can choose the wrong magnetic order, or give one to a crystal that really has none."], "caution": "The crystal's structure or ground state is in some doubt; see the notes after the results.", "structure": {"cell": {"a": 9.902, "b": 8.893, "c": 5.742, "beta": 110.99}, "sites": [["Ni", "4e", 0, 0.0833, 0.25], ["V", "8f", 0.2039, 0.4078, 0.2427], ["O", "8f", 0.1138, 0.0809, 0.6392], ["O", "8f", 0.1386, 0.4896, 0.9436], ["O", "8f", 0.1466, 0.2331, 0.2248]], "relaxed_in": "r²SCAN+U (U = 2.4 eV on Ni and 1 eV on V)", "starting_structure": "a calculated one from the Materials Project", "slab": {"atoms": 90, "thickness_A": 23.1, "surface_cell": {"a": 5.74, "b": 8.89, "gamma": 90.0}}}, "values": {"surface_energy_J_per_m2": 0.6, "ionisation_energy_eV": 9.26, "electron_affinity_eV": 6.38, "ionisation_energy_hse06_eV": 9.98, "electron_affinity_hse06_eV": 6.07, "gap_at_face_eV": 2.11, "filled_surface_states_above_valence_top_eV": 0.78, "tensile_surface_stress_averaged_over_directions_N_per_m": 0.4, "outer_atoms_move_out_from_slab_middle_A": {"O": {"least": -0.2, "greatest": 0.03}}, "moment_within_spheres_of_topmost_atoms_μB": {"Ni": 1.67}, "their_moment_within_spheres_in_the_crystal_μB": {"Ni": 1.7}}, "ground_state": {"method": "r²SCAN+U", "program": "dft", "energy_above_hull_meV_per_atom": 1, "magnetic_order": "ferromagnetic", "kind_of_order_is_decided_in_this_method": false}, "notes_on_the_results": {"notes": ["The remaining notes are on the crystal's structure and ground state.", "The magnetic order is undecided, since the lowest states are too close to rank with confidence.", "The gap depends on the order: in r²SCAN+U and on the same k-points, another state, with opposed spins and no net moment, has a gap that is 0.08 eV wider."]}, "run_times": {"this_property": ["The learned potential PET-OMat, first guess at the structure, which DFT may not use (18 atoms): 8 s on 4 vCPUs (AMD EPYC).", "The learned potential PET-OMat, screening and relaxations of candidate slabs, 4 runs: from 2.0 min (at most 96 atoms, 1 face) to 8.1 min (at most 96 atoms, 12 faces) on 16 vCPUs (AMD EPYC), summing to 19 min.", "r²SCAN+U relaxation in a fixed cell, 2 runs (spin-polarised, cell with vacuum): 48 s (54 atoms, 6 k-points, 8 steps) and 62 s (36 atoms, 9 k-points, 7 steps) on 16 vCPUs.", "r²SCAN+U single point (36 atoms, 16 k-points, spin-polarised, cell with vacuum): 4 s on one H100 GPU.", "r²SCAN+U single point, 2 runs (spin-polarised): 6 s (18 atoms, 4×4×4 k-mesh) and 42 s (54 atoms, 12 k-points, cell with vacuum) on 16 vCPUs (AMD EPYC).", "r²SCAN+U single point (18 atoms, 72 k-points, spin-polarised): 17 s on 4 vCPUs (Intel Xeon Gold 6455B).", "r²SCAN+U relaxation in a fixed cell, 4 runs (spin-polarised, cell with vacuum): from 33 s (54 atoms, 9 k-points, 6 steps) to 3.0 min (90 atoms, 9 k-points, 6 steps) on 16 vCPUs, summing to 6.1 min.", "r²SCAN+U single point, 7 runs (spin-polarised): from 24 s (18 atoms, 72 k-points) to 1.9 min (90 atoms, 12 k-points, cell with vacuum) on 16 vCPUs, summing to 7.1 min.", "r²SCAN+U single point (36 atoms, 6 k-points, spin-polarised, cell with vacuum): 53 s on 4 vCPUs (Intel Xeon 6975P-C).", "r²SCAN+U single point with band energies, 3 runs (spin-polarised, cell with vacuum): from 72 s (54 atoms, 16 k-points, bands at 29 k-points) to 5.3 min (90 atoms, 12 k-points, bands at 20 k-points) on 16 vCPUs, summing to 12 min.", "r²SCAN+U single point with band energies (18 atoms, 36 k-points, bands at 1 k-point, spin-polarised): 16 s on 4 vCPUs (Intel Xeon 6975P-C).", "HSE06 single point with band energies (18 atoms, 36 k-points, bands at 8 k-points, spin-polarised): 68 s on 16 vCPUs (Intel Xeon).", "HSE06 single point, 3 runs (spin-polarised, cell with vacuum): from 2.2 min (36 atoms, 6 k-points) to 8.0 min (54 atoms, 6 k-points) on 16 vCPUs (Intel Xeon), summing to 13 min.", "Together these used 16 vCPU-hours and 4 s of an H100.", "These runs were for 3 cuts of its faces together."]}}